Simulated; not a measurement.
{"formula": "Ca2NiGa2", "space_group": "C2/m", "property": "orbital make-up of the electronic states", "method": {"name": "r²SCAN, with Löwdin's projections of the states", "program": "our DFT code", "known_error": "In our tests on 61 crystals, our DFT code and VASP agreed within 0.05 eV on a centre and 1 point on a share nine times in ten, but another choice of orbitals often changes a share by 10 to 60% of itself, and typically moves a centre by 0.1 eV, or by 0.3 for an early metal's d and 0.7 for a metal's p."}, "notes": ["Our DFT code projects the states on free atoms' orbitals, made orthogonal by Löwdin's method, and our own script averages over energy, so counts and shares are approximate.", "A shell's centre is the mean energy of the middle 80% of its filled states, over all its element's atoms, and its marks are the means around their 10% and 90% points. Its count includes its share of the bonds, so a formally empty shell has one too.", "Energies are from the Fermi level, and states are counted down to −12 eV, or −17 for Ga 4s and Ga 4p. A shell may have gaps between its marks, so its centre is a mean and needn't be a level. Weight in a distant band can pull a mark far out, and the centre too.", "Densities of states are of both spins, and are converged to about 5%, except beside narrow peaks and in dips. Those at the Fermi level are averaged over about 0.1 eV, so beside a steep edge they take in its tail.", "The rest of the states lies in shells that aren't named, such as most elements' outer s, or in no orbital, as between the atoms. Most metals' empty p shells aren't projected on, so their neighbours' counts and shares take in part of that weight.", "The empty d shell of Ca is projected on for the shares, and not for the counts.", "The d shell of Ca is wide enough to take in part of the neighbours' states, so its weight at the Fermi level can be too high."], "values": {"filled_shells": {"Ni 3d": {"electrons_per_atom": 9.0, "centre_eV": -1.75, "lower_mark_eV": -2.6, "upper_mark_eV": -0.9}, "Ga 4s": {"electrons_per_atom": 1.5, "centre_eV": -6.12, "lower_mark_eV": -8.0, "upper_mark_eV": -2.5}, "Ga 4p": {"electrons_per_atom": 2.8, "centre_eV": -1.91, "lower_mark_eV": -4.8, "upper_mark_eV": -0.3}}, "states_at_the_fermi_level_per_eV_per_atom": 0.59, "mean_states_per_eV_per_atom_in_ranges_from_the_fermi_level": {"−1.5 to 0 eV": 0.72, "−0.3 to 0 eV": 0.62, "0 to 0.3 eV": 0.61, "0 to 1.5 eV": 0.53}, "shares_at_the_fermi_level_percent": {"Ga 4p": 47, "Ca 3d": 26, "Ni 3d": 17, "Ga 4s": 2, "the rest": 7}, "states_at_the_fermi_level_per_eV_per_atom_of_its_element": {"Ca 3d": 0.38, "Ni 3d": 0.5, "Ga 4s": 0.036, "Ga 4p": 0.7}}, "structure": {"cell": {"a": 10.844, "b": 4.24, "c": 10.648, "beta": 117.33}, "sites": [["Ca", "4i", 0.0069, 0, 0.1649], ["Ca", "4i", 0.193, 0, 0.6136], ["Ni", "4i", 0.2891, 0, 0.1561], ["Ga", "4i", 0.3133, 0, 0.9377], ["Ga", "4i", 0.4954, 0, 0.6235]], "relaxed_in": "r²SCAN", "starting_structure": "a calculated one from the Alexandria database"}, "ground_state": {"method": "r²SCAN", "program": "our DFT code", "energy_above_hull_meV_per_atom": 42, "magnetic_order": "none"}, "notes_on_the_results": {"notes": ["Within 1.5 eV of the Fermi level the density of states, per eV and atom and averaged over about 0.1 eV, is highest (1.96) at the lower end of that range. Within 1.5 eV of the Fermi level it is lowest (0.35) at +1.05 eV."]}, "run_times": {"this_property": ["Our DFT code, r²SCAN single point with density of states, 2 runs (10 atoms, 9×9×9 k-mesh, 17×17×17 k-mesh for the density of states): 1.7 to 1.9 min each on 16 vCPUs (AMD EPYC).", "Of these, the runs added for the analysis of the shells (methods run: r²SCAN) used 27 vCPU-minutes.", "Of these, the runs added for the analysis of the Fermi level (methods run: r²SCAN) used 30 vCPU-minutes.", "A calculation may also rest on runs that weren't added for it."]}}